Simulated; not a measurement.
{"formula": "Ta13Nb3", "space_group": "Amm2", "property": "plasma frequency and Fermi velocity", "method": {"name": "r²SCAN", "program": "The DFT code and BoltzTraP2 26.3.1", "known_error": "In our tests on 28 metals, its plasma frequencies missed the measured ones by 13% in the median and were mostly too high, most of all in the magnets Fe and FeSn, at 1.7 and 2.6 times the measured."}, "notes": ["BoltzTraP2 interpolated the bands from 16000 irreducible k-points. The sums over the Fermi surface are at 300 K, without spin–orbit coupling. The plasma frequency is Drude's, unscreened. All electrons are taken to have one mean free path λ, which isn't calculated. Correlations that make electrons heavier are left out."], "values": {"plasma_frequency_eV": 8.05, "rms_fermi_velocity_1e5_m_per_s": 5.94, "resistivity_times_mean_free_path_1e-16_ohm_m2": 4.72, "lowest_plasma_frequency_eV": 7.99, "highest_plasma_frequency_eV": 8.15, "resistivity_times_mean_free_path_along_best_axis_1e-16_ohm_m2": 4.6, "resistivity_times_mean_free_path_along_worst_axis_1e-16_ohm_m2": 4.8}, "structure": {"cell": {"a": 6.585, "b": 9.359, "c": 9.361}, "sites": [["Ta", "2a", 0, 0, 0], ["Ta", "2a", 0, 0, 0.4986], ["Ta", "2b", 0.5, 0, 0.0001], ["Ta", "4c", 0.2503, 0, 0.7489], ["Ta", "4d", 0, 0.2493, 0.2494], ["Ta", "4e", 0.5, 0.2493, 0.2493], ["Ta", "8f", 0.2504, 0.2497, 0.4993], ["Nb", "2b", 0.5, 0, 0.4984], ["Nb", "4c", 0.2504, 0, 0.2498]], "relaxed_in": "r²SCAN", "starting_structure": "a calculated one from the Alexandria database"}, "ground_state": {"method": "r²SCAN", "program": "dft", "energy_above_hull_meV_per_atom": 10, "magnetic_order": "none"}, "notes_on_the_results": {"notes": ["The plasma frequency is 8.15 eV along a, 8.01 along c and 7.99 along b, with a root mean square of 8.05. On their own k-mesh, these sums have 1.27 states per eV and atom at the Fermi level.", "The resistivity times λ is 4.60 × 10⁻¹⁶ Ω m² along a, 4.78 along c and 4.80 along b, with a harmonic mean of 4.72."]}, "run_times": {"this_property": ["r²SCAN single point with band energies, 38 runs (16 atoms, 144 k-points): from 18 s (bands at 54 k-points) to 2.5 min (bands at 889 k-points) on 16 vCPUs (AMD EPYC), summing to 55 min.", "BoltzTraP2, band interpolation and Boltzmann transport, 5 runs (16 atoms, 19 bands): from 7 s (124 irreducible k-points) to 33 s (2,110 irreducible k-points) on 4 vCPUs (AMD EPYC), summing to 72 s.", "BoltzTraP2, band interpolation and Boltzmann transport, 2 runs (16 atoms, 19 bands): 2.4 min (5,894 irreducible k-points) and 19 min (16,000 irreducible k-points) on 32 vCPUs.", "Together these used 26 vCPU-hours."]}}